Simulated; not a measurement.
{"formula": "C4H4CoN2O10V4", "space_group": "P2_1/m", "property": "electric field gradients and quadrupole couplings", "method": {"name": "r²SCAN+rVV10", "program": "dft", "known_error": "In our tests on 74 crystals, none a known magnet or with a U, 83 quadrupole couplings lay typically 10% from the measured ones, but small ones can be far off, and in four salts with nearly degenerate d orbitals Fe's Mössbauer splittings were mostly 1.6 to 3 times too large."}, "notes": ["The gradients are for atoms at rest. Vzz is the tensor's principal value of largest size. A coupling is the size of eQVzz/h, for the isotope's tabulated quadrupole moment Q (Stone, IAEA, INDC(NDS)-0833, 2021). A site's number counts its element's sites in the structure's order.", "The gradients are those of the magnetic state, whose order, uneven filling of the orbitals or slight distortion can give a site a gradient or an asymmetry that the structure's symmetry forbids. Where it makes a site's atoms differ, the largest is given. An NQR line leaves out the hyperfine field of that order, which would split it.", "Our tests had no ²H, and no ¹⁴N in a molecule. Where water or a CH₃, NH₃ or NH₄ group turns, a measured coupling is an average, and can be far smaller.", "The remaining notes are on the crystal's structure and ground state.", "Without a U, the gap in r²SCAN+rVV10 of a compound with moments on an open d shell can be several times too narrow.", "r²SCAN+rVV10 can choose the wrong magnetic order, or give one to a crystal that really has none."], "structure": {"cell": {"a": 6.884, "b": 11.467, "c": 7.826, "beta": 115.97}, "sites": [["Co", "2e", 0.1863, 0.25, 0.4989], ["V", "4f", 0.0754, 0.6048, 0.9233], ["V", "4f", 0.348, 0.1047, 0.9216], ["C", "4f", 0.2152, 0.65, 0.5037], ["C", "4f", 0.4207, 0.6508, 0.5137], ["O", "2e", 0.3718, 0.25, 0.0102], ["O", "2e", 0.86, 0.25, 0.9867], ["O", "4f", 0.0859, 0.1229, 0.3021], ["O", "4f", 0.094, 0.0691, 0.9478], ["O", "4f", 0.286, 0.1233, 0.696], ["O", "4f", 0.3547, 0.5695, 0.9463], ["N", "2e", 0.4783, 0.25, 0.4836], ["N", "2e", 0.8871, 0.25, 0.5027], ["H", "4f", 0.1326, 0.5692, 0.5008], ["H", "4f", 0.49, 0.0724, 0.4787]], "relaxed_in": "r²SCAN+rVV10", "starting_structure": "a measured one from the Crystallography Open Database"}, "values": {"sites": {"Co": {"Vzz_1e21_V_per_m2": -13.8, "asymmetry": 0.77, "isotope": "59Co", "quadrupole_coupling_size_MHz": 140, "highest_NQR_line_MHz": 28.2}, "V1": {"Vzz_1e21_V_per_m2": 6.43, "asymmetry": 0.36, "Vzz_axis": "towards a neighbouring O", "isotope": "51V", "quadrupole_coupling_size_MHz": 8.09, "highest_NQR_line_MHz": 1.71}, "V2": {"Vzz_1e21_V_per_m2": 6.21, "asymmetry": 0.4, "Vzz_axis": "towards a neighbouring O", "isotope": "51V", "quadrupole_coupling_size_MHz": 7.8, "highest_NQR_line_MHz": 1.65}, "C1": {"Vzz_1e21_V_per_m2": 3.33, "asymmetry": 0.8}, "C2": {"Vzz_1e21_V_per_m2": 2.9, "asymmetry": 0.8}, "O1": {"Vzz_1e21_V_per_m2": -3.5, "asymmetry": 0.21, "isotope": "17O", "quadrupole_coupling_size_MHz": 2.17, "highest_NQR_line_MHz": 0.644}, "O2": {"Vzz_1e21_V_per_m2": -3.47, "asymmetry": 0.22, "isotope": "17O", "quadrupole_coupling_size_MHz": 2.15, "highest_NQR_line_MHz": 0.638}, "O3": {"Vzz_1e21_V_per_m2": 2.14, "asymmetry": 0.26, "isotope": "17O", "quadrupole_coupling_size_MHz": 1.32, "highest_NQR_line_MHz": 0.392}, "O4": {"Vzz_1e21_V_per_m2": 3.84, "asymmetry": 0.46, "isotope": "17O", "quadrupole_coupling_size_MHz": 2.38, "highest_NQR_line_MHz": 0.687}, "O5": {"Vzz_1e21_V_per_m2": 2.2, "asymmetry": 0.01, "isotope": "17O", "quadrupole_coupling_size_MHz": 1.36, "highest_NQR_line_MHz": 0.409}, "O6": {"Vzz_1e21_V_per_m2": 3.9, "asymmetry": 0.49, "isotope": "17O", "quadrupole_coupling_size_MHz": 2.41, "highest_NQR_line_MHz": 0.694}, "N1": {"Vzz_1e21_V_per_m2": -7.86, "asymmetry": 0.48, "isotope": "14N", "quadrupole_coupling_size_MHz": 3.89, "highest_NQR_line_MHz": 3.38}, "N2": {"Vzz_1e21_V_per_m2": -7.79, "asymmetry": 0.4, "isotope": "14N", "quadrupole_coupling_size_MHz": 3.85, "highest_NQR_line_MHz": 3.27}, "H1": {"Vzz_1e21_V_per_m2": 2.78, "asymmetry": 0.07, "isotope": "2H", "quadrupole_coupling_size_MHz": 0.192, "highest_NQR_line_MHz": 0.148}, "H2": {"Vzz_1e21_V_per_m2": 2.99, "asymmetry": 0.08, "isotope": "2H", "quadrupole_coupling_size_MHz": 0.206, "highest_NQR_line_MHz": 0.159}}}, "ground_state": {"method": "r²SCAN+rVV10", "program": "dft", "energy_above_hull_meV_per_atom": 126, "magnetic_order": "ferromagnetic", "kind_of_order_is_decided_in_this_method": false}, "notes_on_the_results": {"notes": ["By Löwdin's projections, V1's d orbitals hold 3.25 electrons, and dxy + dx²−y² − (dxz + dyz)/2 − dz² is +0.13, with z along the axis of Vzz; V2's d orbitals hold 3.25 electrons, and dxy + dx²−y² − (dxz + dyz)/2 − dz² is +0.13, with z along the axis of Vzz. These counts move charge from anions to cations, so they compare only between sites with like neighbours, and to about 0.03 electron. A positive imbalance makes Vzz more positive, but uneven p orbitals, which aren't counted, often outweigh it.", "The remaining notes are on the crystal's structure and ground state.", "The crystal's relaxation began in space group Cmcm with 50 atoms in the primitive cell, and didn't keep that symmetry."]}, "run_times": {"this_property": ["r²SCAN+rVV10 single point with electric field gradients (100 atoms, 40 k-points, spin-polarised): 9.9 min on 16 vCPUs (Intel Xeon).", "r²SCAN+rVV10 single point (100 atoms, 40 k-points, spin-polarised): 9.7 min on 16 vCPUs (Intel Xeon).", "Together these used 5.2 vCPU-hours."]}}